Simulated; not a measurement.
{"formula": "KHf2S4", "space_group": "P2/m", "property": "relaxed structure and formation energy", "method": {"name": "r²SCAN+rVV10", "program": "dft"}, "notes": ["A learned potential took the relaxation's first steps, and DFT finished it. No distortion of lower symmetry was looked for, except any that an order of spins or orbitals brings, so the crystal may be unstable against one.", "The values with spin–orbit coupling rest on a further run, with no atom moved. All the others leave it out.", "The hull is built from a list of measured and predicted phases of these elements, in the same method. Most of those were relaxed by a learned potential and then loosely by DFT, which in a few left the potential's cell as it was.", "In our tests the cohesive energies of 22 transition metals missed by 0.4 eV per atom on average, and a compound carries its elements' errors in proportion.", "The states at the Fermi level are averaged over about 0.1 eV.", "A label such as Hf1 counts that element's sites, in the structure's order.", "The formation energy is relative to bcc K, hcp Hf and orthorhombic S₈."], "values": {"formation_energy_eV_per_atom": -1.817, "energy_above_hull_meV_per_atom": 0, "cohesive_energy_eV_per_atom": 5.62, "band_gap_eV": 0.0, "states_at_fermi_level_per_eV_per_atom": 0.31, "unenhanced_sommerfeld_coefficient_mJ_per_K2_per_mol_of_atoms": 0.73, "density_g_per_cm3": 5.07, "volume_Å3_per_atom": 24.55, "magnetic_order": "none", "formation_energy_with_spin_orbit_eV_per_atom": -1.813, "band_gap_with_spin_orbit_eV": 0.0, "states_at_fermi_level_with_spin_orbit_per_eV_per_atom": 0.31, "dimensions_of_bonding": 3, "is_polar": false, "nearest_neighbours_Å": {"Hf–S": 2.54, "K–S": 3.12}, "neighbours": {"K": "6 S (4 at 3.12 and 2 at 3.13 Å)", "Hf1": "6 S (4 at 2.56 and 2 at 2.57 Å) [HfS₆ octahedron]", "Hf2": "6 S (2 at 2.54 and 4 at 2.56 Å) [HfS₆ octahedron]", "S1": "3 Hf (1 at 2.54 and 2 at 2.56 Å) and 1 K at 3.13 Å", "S2": "3 Hf (2 at 2.56 and 1 at 2.57 Å) and 2 K at 3.12 Å"}, "shortest_distances_of_other_pairs_Å": {"Hf–Hf": 3.6, "K–K": 3.64}, "lowest_mixture_of_other_formulas": [{"formula": "K2Hf3S6", "space_group": "C2/m", "share_of_atoms": 0.629, "formation_energy_eV_per_atom": -1.8, "structure_is_from": "Alexandria"}, {"formula": "KHf4S8", "space_group": "R-3m", "share_of_atoms": 0.371, "formation_energy_eV_per_atom": -1.817, "structure_is_from": "Alexandria"}], "energy_above_that_mixture_meV_per_atom": -10}, "structure": {"cell": {"a": 6.224, "b": 3.64, "c": 7.878, "beta": 105.61}, "sites": [["K", "1a", 0, 0, 0], ["Hf", "1f", 0, 0.5, 0.5], ["Hf", "1g", 0.5, 0, 0.5], ["S", "2m", 0.2336, 0, 0.6945], ["S", "2n", 0.2694, 0.5, 0.3043]], "relaxed_in": "r²SCAN+rVV10", "before_relaxation": {"source": "a calculated one, made by putting other elements into a structure from the Materials Project or the Crystallography Open Database and relaxing it with the learned potential PET-OMat", "space_group": "P2/m", "cell": {"a": 6.24, "b": 3.657, "c": 8.053, "beta": 105.35}, "sites": [["K", "1a", 0, 0, 0], ["Hf", "1f", 0, 0.5, 0.5], ["Hf", "1g", 0.5, 0, 0.5], ["S", "2m", 0.2315, 0, 0.6906], ["S", "2n", 0.2706, 0.5, 0.3075]]}}, "notes_on_the_results": {"notes": ["Through its 6 S, each Hf shares edges with 6 Hf. That count leaves out K.", "Another structure of this formula, one from Alexandria in space group C2/m, lies 11 meV per atom above the crystal.", "The relaxed crystal is itself among the listed phases, one built by analogy with a form of KNp₂S₄.", "No lower state came from starting with parallel or opposed spins."], "on_the_method": {"known_error": "On compounds with a large volume per atom in our tests, it missed measured formation enthalpies by 0.06 eV per atom and volumes by 1.7% on average. Its competing phases and elements may have used any of our builds. Put on one zero, their energies agreed within 0.13 meV per atom in nine of ten, but about one magnetic run in fifty ended in another state."}}, "run_times": {"relaxation_and_ground_state": ["r²SCAN+rVV10 single point, 5 runs (7 atoms): from 16 s (200 k-points, light settings) to 22 s (48 k-points, spin-polarised) on 4 vCPUs (Intel Xeon), summing to 1.7 min.", "r²SCAN+rVV10 single point, 9 runs: from 4 s (7 atoms, 200 k-points, spin-polarised, light settings) to 31 s (14 atoms, 96 k-points, spin-polarised, light settings) on 16 vCPUs, summing to 2.1 min.", "r²SCAN+rVV10 relaxation (7 atoms, 200 k-points, 5 steps): 15 s on 16 vCPUs (Intel Xeon).", "r²SCAN+rVV10 single point with band energies (7 atoms, 270 k-points, bands at 356 k-points): 7 s on 16 vCPUs (AMD EPYC).", "r²SCAN+rVV10 single point with density of states (7 atoms, 120 k-points, 960-point k-mesh for the density of states): 13 s on 16 vCPUs (Intel Xeon).", "r²SCAN+rVV10+SOC single point with density of states (7 atoms, 120 k-points, 960-point k-mesh for the density of states): 43 s on 16 vCPUs (Intel Xeon).", "Together these used 61 vCPU-minutes."]}}